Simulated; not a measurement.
{"formula": "C9H9Cl2NO", "space_group": "P-1", "property": "band gap under pressure", "method": {"name": "r²SCAN+rVV10, from cells of slightly less and more volume with the shape and atoms relaxed, at 0 K", "program": "dft", "known_error": "In our tests of r²SCAN on nine mostly stiff crystals without moments, the gap's dE/d ln V was on average 1.0 eV from the measured one and its dE/dP 7 meV per GPa, though a soft crystal's error per GPa can be many times that."}, "notes": ["Its molecules, chains or layers are only weakly bound to one another, so the modulus, and any slope per GPa, is rough.", "The remaining notes are on the crystal's structure and ground state.", "In a crystal of molecules, the gap in r²SCAN+rVV10 was typically 35 to 45% narrower than by G₀W₀ in our tests."], "caution": "Some of these results are doubtful; see the notes after them.", "values": {"gap_slope_with_pressure_meV_per_GPa": -69.4, "gap_slope_with_log_volume_eV": 0.75, "least_direct_gap_slope_with_log_volume_eV": 0.75, "hydrostatic_bulk_modulus_GPa": 10.8}, "structure": {"cell": {"a": 6.762, "b": 7.48, "c": 10.297, "alpha": 84.16, "beta": 68.31, "gamma": 77.69}, "sites": [["C", "2i", 0.0554, 0.2796, 0.4635], ["C", "2i", 0.1622, 0.7543, 0.68], ["C", "2i", 0.1775, 0.5866, 0.7513], ["C", "2i", 0.1942, 0.9093, 0.7277], ["C", "2i", 0.2175, 0.5777, 0.8749], ["C", "2i", 0.2415, 0.3054, 0.3313], ["C", "2i", 0.2409, 0.9016, 0.8492], ["C", "2i", 0.2478, 0.7335, 0.9221], ["C", "2i", 0.2872, 0.0661, 0.8953], ["H", "2i", 0.1572, 0.4666, 0.7102], ["H", "2i", 0.1925, 0.0942, 1.0053], ["H", "2i", 0.1824, 1.038, 0.6695], ["H", "2i", 0.2563, 0.2216, 0.2465], ["H", "2i", 0.2191, 0.4491, 0.2979], ["H", "2i", 0.2277, 0.4506, 0.9345], ["H", "2i", 0.2515, 0.1856, 0.832], ["H", "2i", 0.3876, 0.2717, 0.357], ["H", "2i", 0.4579, 0.0454, 0.8838], ["O", "2i", 0.0591, 0.295, 0.5795], ["N", "2i", 0.1182, 0.7679, 0.5542], ["Cl", "2i", 0.292, 0.7178, 0.0789], ["Cl", "2i", 0.3321, 0.8028, 0.4033]], "relaxed_in": "r²SCAN+rVV10", "starting_structure": "a measured one from the Crystallography Open Database"}, "ground_state": {"method": "r²SCAN+rVV10", "program": "dft", "energy_above_hull_meV_per_atom": 299, "band_gap_eV": 3.33, "magnetic_order": "none"}, "notes_on_the_results": {"notes": ["With 2% less and more volume (steps of 0.02 in ln V), and the shape and atoms relaxed, the pressure changes by +0.24 and −0.19 GPa, which is a bulk modulus of 10.8 GPa. Each 1% of volume changes a by 0.15%, b by 0.37% and c by 0.28%, and the angles too.", "The r²SCAN+rVV10 gap changes by −15 meV when squeezed and by +15 meV when stretched, so dE/d ln V is 0.75 eV and dE/dP is −69.4 meV per GPa.", "The gap stays direct, so the least direct gap has nearly the same slope.", "A slope of under 1 eV in the volume is within the method's error, so even its sign is unsure.", "The remaining notes are on the crystal's structure and ground state.", "The crystal's relaxation moved far from the starting structure.", "Its volume ends 11% smaller than in the measured structure from which it began. The calculation leaves out thermal and zero-point expansion."]}, "run_times": {"this_property": ["r²SCAN+rVV10 relaxation in a fixed cell, 11 runs (44 atoms, 90 k-points): from 21 s (4 steps) to 2.2 min (9 steps) on 16 vCPUs, summing to 14 min.", "r²SCAN+rVV10 single point with band energies, 3 runs (44 atoms, 24 k-points): from 13 s (bands at 46 k-points) to 40 s (bands at 50 k-points) on 16 vCPUs, summing to 68 s.", "Together these used 4.0 vCPU-hours."]}}